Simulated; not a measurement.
{"formula": "CuVS3", "space_group": "Pnma", "property": "spin–orbit splittings at the band edges", "method": {"name": "r²SCAN with spin–orbit coupling", "program": "dft", "known_error": "In our tests on 11 semiconductors with no atom heavier than tellurium, r²SCAN's split-off energies were typically 5% under the measured ones (in Carrier and Wei, arXiv:cond-mat/0403409), while its gaps are usually too narrow, and its spin splittings have had only one test against measurement (Sakano et al., arXiv:1205.3005)."}, "notes": ["The bands, and so the gap, were made self-consistent with spin–orbit coupling, with no atom moved.", "The crystal has an inversion, which with time reversal keeps every level twofold, so no band's spins are split.", "Coordinates of k are in the reciprocal axes of the conventional cell.", "The remaining notes are on the crystal's structure and ground state.", "r²SCAN puts Cu's and Ag's filled d levels too high, so such a compound's gap is typically 0.6 to 1.1 eV too narrow, and can close."], "values": {"r²SCAN_gap_without_the_coupling_eV": 0.15, "r²SCAN_gap_with_the_coupling_eV": 0.15, "valence_top_at": "near k = (0, 0.11, 0.03)", "conduction_bottom_at": "near k = (0, 0, 0.33)", "valence_spin_splitting_meV": 0, "valence_spin_splitting_coefficient_α_eV_Å": 0, "conduction_spin_splitting_meV": 0, "conduction_spin_splitting_coefficient_α_eV_Å": 0}, "structure": {"cell": {"a": 9.354, "b": 3.356, "c": 11.495}, "sites": [["Cu", "4c", 0.233, 0.25, 0.2143], ["V", "4c", 0.392, 0.25, 0.8704], ["S", "4c", 0.2736, 0.25, 0.4051], ["S", "4c", 0.4234, 0.25, 0.0957], ["S", "4c", 0.4229, 0.25, 0.6832]], "relaxed_in": "r²SCAN", "starting_structure": "a calculated one from the Alexandria database"}, "ground_state": {"method": "r²SCAN", "program": "dft", "energy_above_hull_meV_per_atom": 81, "magnetic_order": "none"}, "notes_on_the_results": {"notes": ["Without the coupling, neither edge is a threefold level that lies clear of the other bands, so no split-off energy is given."]}, "run_times": {"this_property": ["r²SCAN+SOC single point with band energies (20 atoms, 48 k-points, with a search for the band edges over many further k-points): 28 s on 16 vCPUs (AMD EPYC)."]}}